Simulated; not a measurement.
{"formula": "AlNbCl8", "space_group": "Cmcm", "property": "electric field gradients and quadrupole couplings", "method": {"name": "r²SCAN+rVV10", "program": "dft", "known_error": "In our tests on 74 crystals, 83 quadrupole couplings of various elements lay typically 10% from the measured ones, and within 25% four times in five, though small ones can be far off."}, "notes": ["The gradients are for atoms at rest. Vzz is the tensor's principal value of largest size. A coupling is the size of eQVzz/h, for the isotope's tabulated quadrupole moment Q (Stone, IAEA, INDC(NDS)-0833, 2021). A site's number counts its element's sites in the structure's order.", "The remaining notes are on the crystal's structure and ground state.", "In a crystal of molecules, the gap in r²SCAN+rVV10 was typically 35 to 45% narrower than by G₀W₀ in our tests."], "caution": "Some of these results are doubtful; see the notes after them.", "structure": {"cell": {"a": 7.674, "b": 17.069, "c": 8.124}, "sites": [["Al", "4c", 0, 0.1853, 0.25], ["Nb", "4c", 0, 0.3922, 0.25], ["Cl", "8f", 0, 0.119, 0.0326], ["Cl", "8f", 0, 0.3699, 0.5303], ["Cl", "8g", 0.216, 0.2708, 0.25], ["Cl", "8g", 0.2266, 0.4748, 0.25]], "relaxed_in": "r²SCAN+rVV10", "starting_structure": "a calculated one from the Materials Project"}, "values": {"sites": {"Al": {"Vzz_1e21_V_per_m2": 2.42, "asymmetry": 0.91, "isotope": "27Al", "quadrupole_coupling_size_MHz": 8.58, "highest_NQR_line_MHz": 2.3}, "Nb": {"Vzz_1e21_V_per_m2": -10.1, "asymmetry": 0.44, "isotope": "93Nb", "quadrupole_coupling_size_MHz": 78.3, "highest_NQR_line_MHz": 12.8}, "Cl1": {"Vzz_1e21_V_per_m2": 12.3, "asymmetry": 0.1, "Vzz_axis": "towards a neighbouring Al", "isotope": "35Cl", "quadrupole_coupling_size_MHz": 24.3, "highest_NQR_line_MHz": 12.2}, "Cl2": {"Vzz_1e21_V_per_m2": 8.33, "asymmetry": 0.12, "Vzz_axis": "at 14° to its shortest bond (to Nb)", "isotope": "35Cl", "quadrupole_coupling_size_MHz": 16.5, "highest_NQR_line_MHz": 8.25}, "Cl3": {"Vzz_1e21_V_per_m2": -13.0, "asymmetry": 0.29, "Vzz_axis": "along c", "isotope": "35Cl", "quadrupole_coupling_size_MHz": 25.6, "highest_NQR_line_MHz": 13.0}, "Cl4": {"Vzz_1e21_V_per_m2": 6.23, "asymmetry": 0.64, "Vzz_axis": "towards a neighbouring Nb", "isotope": "35Cl", "quadrupole_coupling_size_MHz": 12.3, "highest_NQR_line_MHz": 6.56}}}, "ground_state": {"method": "r²SCAN+rVV10", "program": "dft", "energy_above_hull_meV_per_atom": 20, "magnetic_order": "none"}, "notes_on_the_results": {"notes": ["By Löwdin's projections, Cl1's p orbital along the axis of Vzz holds 1.69 electrons, and the two across it 1.90 each on average; Cl2's p orbital along the axis of Vzz holds 1.67 electrons, and the two across it 1.81 each on average; Cl3's p orbital along the axis of Vzz holds 1.92 electrons, and the two across it 1.73 each on average. These counts move charge from anions to cations, so they compare only between sites with like neighbours, and to about 0.03 electron. In our tests such counts followed large changes of a gradient, but not always those of about 10%.", "Where the asymmetry is near 1, Vzz's sign and axis say little."]}, "run_times": {"this_property": ["r²SCAN+rVV10 single point with electric field gradients (20 atoms, 90 k-points): 13 s on 16 vCPUs (Intel Xeon).", "r²SCAN+rVV10 single point (20 atoms, 90 k-points): 9 s on 16 vCPUs (AMD EPYC).", "Together these used 5.9 vCPU-minutes."]}}